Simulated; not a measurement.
{"formula": "TlHgAlCl4", "space_group": "C2/m", "property": "electric field gradients and quadrupole couplings", "method": {"name": "r²SCAN+rVV10", "program": "dft", "known_error": "These runs use's own PAW data, which differ from the ground state's."}, "notes": ["The gradients are for atoms at rest. Vzz is the tensor's principal value of largest size. A coupling is the size of eQVzz/h, for the isotope's tabulated quadrupole moment Q (Stone, IAEA, INDC(NDS)-0833, 2021). A site's number counts its element's sites in the structure's order.", "Spin–orbit coupling is left out, which can move the gradients at and beside Tl and Hg. In our tests it moved some heavy elements' by next to nothing, and Bi's in Bi₂Se₃ by over half.", "We haven't compared a gradient at Tl and Hg with measurement, so the known error doesn't cover it.", "The remaining notes are on the crystal's structure and ground state.", "Without spin–orbit coupling, the gap in r²SCAN+rVV10 of a halide of Tl or Pb is typically about 10% too narrow.", "With spin–orbit coupling a gap in r²SCAN+rVV10 is usually too narrow, so it needn't be nearer the real one than the gap without."], "values": {"sites": {"Tl": {"Vzz_1e21_V_per_m2": -6.23, "asymmetry": 0.75}, "Hg": {"Vzz_1e21_V_per_m2": -3.01, "asymmetry": 0.33, "Vzz_axis": "towards a neighbouring Hg", "isotope": "201Hg", "quadrupole_coupling_size_MHz": 28.1, "highest_NQR_line_MHz": 14.3}, "Al": {"Vzz_1e21_V_per_m2": 0.44, "asymmetry": 0.78, "isotope": "27Al", "quadrupole_coupling_size_MHz": 1.55, "highest_NQR_line_MHz": 0.426}, "Cl1": {"Vzz_1e21_V_per_m2": 11.0, "asymmetry": 0.2, "isotope": "35Cl", "quadrupole_coupling_size_MHz": 21.7, "highest_NQR_line_MHz": 10.9}, "Cl2": {"Vzz_1e21_V_per_m2": 11.4, "asymmetry": 0.18, "isotope": "35Cl", "quadrupole_coupling_size_MHz": 22.4, "highest_NQR_line_MHz": 11.3}, "Cl3": {"Vzz_1e21_V_per_m2": 10.8, "asymmetry": 0.21, "isotope": "35Cl", "quadrupole_coupling_size_MHz": 21.4, "highest_NQR_line_MHz": 10.8}}}, "structure": {"cell": {"a": 13.936, "b": 9.124, "c": 8.211, "beta": 114.98}, "sites": [["Tl", "4i", 0.2082, 0, 0.2921], ["Hg", "4i", 0.4417, 0, 0.6416], ["Al", "4i", 0.1781, 0, 0.7712], ["Cl", "4i", 0.0503, 0, 0.8503], ["Cl", "4i", 0.323, 0, 0.0098], ["Cl", "8j", 0.1665, 0.1879, 0.6062]], "relaxed_in": "r²SCAN+rVV10", "starting_structure": "a calculated one from the Alexandria database"}, "ground_state": {"method": "r²SCAN+rVV10", "program": "dft", "energy_above_hull_meV_per_atom": 92, "magnetic_order": "none"}, "run_times": {"this_property": ["r²SCAN+rVV10 single point with electric field gradients (14 atoms, 80 k-points): 27 s on 4 vCPUs (Intel Xeon)."]}}